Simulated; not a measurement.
{"fragment": "CNC(CH2)NC", "formula": "C4H2N2", "face": "Rh(111)", "about": "Part of a network of reactions for the thermal atomic layer deposition of Rh on itself. The slab was cut from the crystal at rev-vdW-DF2's lattice (a = 3.811 Å), and is 6.6 Å thick, with its lowest 50% of atoms held. In rev-vdW-DF2's tests of this slab with Cl, CO and an adatom, a finer k-mesh than the energies' moved an energy of adsorption by up to 0.01 eV (0.6%), a wider cell (where the site was the same) by 0.04 eV (2.1%), and more held layers by 0.06 eV (3.0%), where the percentages are of those energies' mean size. The clean slab has no moment in rev-vdW-DF2, but r²SCAN+rVV10 has a magnetic state that is 3 meV an atom lower, which isn't used.", "method": "Plane-wave PAW DFT. rev-vdW-DF2 made the structures and vibrations, from starts that learned potentials proposed, and r²SCAN+rVV10, optB88-vdW and RPBE are single points on those structures. optB88-vdW is close kin to rev-vdW-DF2, so their agreement shows little, and RPBE has no dispersion, so it binds large fragments too weakly. A star marks what is adsorbed. Each fragment is alone in its cell on a clean face, where a film that grows is crowded and rough. Energies are electronic, with no zero-point energy unless they say so. The slab is Rh64, with its lowest 32 atoms held, in a cell of 1.01 nm² by 25 Å, with a dipole correction. Its k-mesh is 2×2 shifted for structures and 3×3 shifted for energies, which are extrapolated from a Gaussian smearing of 0.2 eV. Each energy had a search for lower electronic states. rev-vdW-DF2's also tested for a magnet, and the other methods have spin only where it found one. Free molecules and solids were relaxed in rev-vdW-DF2 too, in cells and meshes of their own, and each method has one cutoff for them and the slab. Atoms count as bonded within 1.22 times the sum of their covalent radii plus 0.1 Å, and hollows of different stacking aren't told apart. Wavenumbers are with the slab held still, so by the reduced mass the stretch of a bond to one of its atoms is too low, by up to about half where that atom is much the lighter.", "search": "The learned potential PET-MAD relaxed 112 starts, which were made by docking it at random sites. It then tried 96 changes to the lowest. Another learned potential relaxed 144 more starts. DFT relaxed 4 of the proposed structures.", "known_errors": ["Against 9 binding energies of H, O and small molecules on Ru, Rh and Ir, derived from measurements, the mean absolute error was 0.33 eV (29% of the mean size) in rev-vdW-DF2, 0.49 (43%) in r²SCAN+rVV10, 0.33 (29%) in optB88-vdW and 0.29 (25%) in RPBE. In rev-vdW-DF2, all of them were too strong. RPBE's error is mostly that of NH₃ and two alkanes, which it binds too weakly or not at all. In rev-vdW-DF2, 7 differences between them of over 0.2 eV (0.61 on average) were 25% off, and 100% had the right sign. So rev-vdW-DF2 missed our pass mark (0.2 eV and 25%, with differences under 50% off and 85% right in sign). Trends between faces are barely tested. No measured case had a halogen, a precursor or a large ligand, or was on Mo or a compound.", "A random 75 early fragments were searched again, about three times as hard and from another seed. In rev-vdW-DF2 that found a state over 0.1 eV lower (3% of a mean formation energy) in 6 of them, by at most 0.8 eV. The larger ones among them had had about 50 to 65 starts on PET-MAD, where later ones have 112."], "formation_energy_eV": {"reaction": "4 CH4(g) + 2 NH3(g) → CNC(CH2)NC* + 10 H2(g)", "rev-vdW-DF2": 5.91, "r²SCAN+rVV10": 6.67, "optB88-vdW": 5.88, "RPBE": 7.54, "range": "1.66 eV, 26% of their mean size (0.79 eV without RPBE)", "signs": "agree"}, "in_rev-vdW-DF2": {"bonded": "C to 3 Rh (×2)", "bonds_to_the_slab_Å": {"C1–Rh(s)": [2.02, 2.07, 2.09], "C8–Rh(s)": [2.02, 2.07, 2.09]}, "own_bonds_Å": {"C1–N2": 1.26, "N2–C3": 1.39, "C3–C4": 1.36, "C4–H5": 1.09, "C4–H6": 1.09, "C3–N7": 1.39, "N7–C8": 1.26}, "bader_charge_e": -0.59, "bader_charges_e": {"C1": 0.42, "N2": -1.18, "C3": 0.8, "C4": 0.01, "H5": 0.07, "H6": 0.07, "N7": -1.18, "C8": 0.41}, "work_function_eV": {"clean": 5.43, "with_it": 5.13}, "d_band_centre_of_the_bonded_atoms_when_clean_eV": -1.77, "largest_move_of_a_slab_atom_Å": 0.12, "wavenumbers_cm-1": "55 140 170 179 258 282 314 333 410 430 559 614 653 655 849 864 924 1173 1347 1488 1494 1592 3093 3200", "poses_and_their_eV_above_it_on_the_structures_mesh": [["C to 3 Rh (×2)", 0.0], ["C to 3 Rh (×2)", 0.08], ["C to 3 Rh (×2); N to 1 Rh (×2); C to 1 Rh", 0.2], ["C to 3 Rh (×2); N to 1 Rh (×2); C to 1 Rh", 0.31]], "structure_Å": "C1 0.00 0.00 1.39; N2 0.09 -0.22 2.63; C3 -0.47 -1.30 3.32; C4 -0.37 -1.35 4.68; H5 -0.80 -2.19 5.22; H6 0.14 -0.56 5.22; N7 -1.12 -2.31 2.63; C8 -1.36 -2.35 1.39; Rh(s) -1.39 -0.77 0.06; Rh(s) -0.01 1.57 0.12; Rh(s) 1.40 -0.79 0.06; Rh(s) -2.72 -3.13 0.12; Rh(s) 0.02 -3.16 0.06"}, "run_times": ["a search for a fragment's poses with the learned potential PET-MAD (72 atoms): 648 s on 16 vCPUs (AMD EPYC).", "relaxations with a learned potential, and not DFT (72 atoms): 18 s on one shared H100.", "rev-vdW-DF2 relaxation of a slab, 5 runs (64 to 72 atoms): 27 to 242 s each on 16 vCPUs (AMD EPYC, Intel Xeon).", "rev-vdW-DF2 single point on a slab, with a search for lower electronic states, 3 runs (64 to 72 atoms): 18 to 3,320 s each on 16 vCPUs (AMD EPYC, Intel Xeon).", "r²SCAN+rVV10 single point on a slab, with a search for lower electronic states, 2 runs (64 to 72 atoms): 101 to 381 s each on 16 vCPUs (AMD EPYC, Intel Xeon).", "optB88-vdW single point on a slab, with a search for lower electronic states, 2 runs (64 to 72 atoms): 40 to 135 s each on 16 vCPUs (AMD EPYC, Intel Xeon).", "RPBE single point on a slab, with a search for lower electronic states, 2 runs (64 to 72 atoms): 29 to 51 s each on 16 vCPUs (AMD EPYC).", "rev-vdW-DF2 force constants of an adsorbate by finite differences in the DFT code, 2 runs (72 atoms): 405 to 477 s each on 16 vCPUs (AMD EPYC)."]}